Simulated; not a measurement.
{"formula": "La6MoO12", "space_group": "R-3", "property": "band gap", "method": {"name": "HSE06, without phonons or spin–orbit coupling, but for the values that name the coupling", "program": "dft", "known_error": "In our tests on 25 oxides of early transition metals to which it gave 2 to 4 eV, HSE06 missed the measured gap, mostly an edge of absorption, by 0.4 eV on average, and was usually too wide."}, "notes": ["HSE06's band edges were sought on its k-mesh, at points where the ground state's bands lie at or near their edges, and where its own levels pointed to a narrower gap. So a place that symmetry doesn't fix is usually taken from those bands, and is only rough.", "Coordinates of k are in the reciprocal axes of the conventional cell."], "structure": {"cell": {"a": 10.295, "c": 9.936}, "sites": [["La", "18f", 0.0481, 0.2565, 0.6487], ["Mo", "3a", 0, 0, 0], ["O", "18f", 0.0374, 0.2276, 0.4045], ["O", "18f", 0.0404, 0.1754, 0.8939]], "relaxed_in": "r²SCAN", "starting_structure": "a calculated one from the Alexandria database"}, "values": {"band_gap_eV": 3.72, "gap_type": "indirect, but nearly direct", "valence_top_at": "near k = (0.5, −0.42, 0.07)", "conduction_bottom_at": "zone-boundary point k = (0.5, 0.5, 0)", "least_direct_gap_eV": 3.75, "least_direct_gap_at": "zone-boundary point k = (0.5, 0.5, 0)", "band_gap_with_spin_orbit_eV": 3.69}, "ground_state": {"method": "r²SCAN", "program": "dft", "energy_above_hull_meV_per_atom": 8, "band_gap_eV": 2.78, "magnetic_order": "none"}, "notes_on_the_results": {"notes": ["The gap with spin–orbit coupling is HSE06's, less the 0.03 eV that the coupling takes from the gap in r²SCAN on this structure."]}, "run_times": {"this_property": ["HSE06 single point with band energies (19 atoms, 54 k-points, bands at 2 k-points): 87 s on 16 vCPUs (AMD EPYC).", "r²SCAN+SOC single point with band energies (19 atoms, 54 k-points, with a search for the band edges): 4.9 min on 16 vCPUs (AMD EPYC).", "Together these used 1.7 vCPU-hours.", "Of these, the runs added for a study of the band edges with spin–orbit coupling used 78 vCPU-minutes."]}}